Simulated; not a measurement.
{"formula": "RbTbMo2O8", "space_group": "P-3m1", "property": "effective masses", "method": {"name": "r²SCAN without spin–orbit coupling or phonons, as the bare bands' conductivity masses, averaged over each edge's carriers at 300 K", "program": "Our DFT code and BoltzTraP2 26.3.1"}, "notes": ["A carrier's mass is the harmonic mean over directions.", "The distance to the next band is the least at one k-point, among the states within 0.1 eV of the edge.", "Real 4f levels, which are left out, can lie within the gap, and then take the place of a band edge.", "The remaining notes are on the crystal's structure and ground state.", "Tb is calculated as trivalent, with its 4f electrons held in the core, so their moment and levels are left out. Its PAW file is pslibrary's, regenerated with an added f projector that was set by agreement with VASP.", "Tb's filled 4f level can really lie above the anions' bands, and narrow the gap greatly.", "The gap in r²SCAN is usually too narrow, unless a real 4f level lies inside it."], "caution": "Some of these results are doubtful; see the notes after them.", "values": {"electron_mass_mₑ": 1.6, "electron_masses_by_direction_mₑ": {"in the ab plane": 1.2, "along c": 6.5}, "electron_density_of_states_mass_mₑ": 2.8, "effective_density_of_conduction_states_at_300_K_per_cm3": 1.2e+20, "conduction_bottom_at": "Γ", "distance_to_the_next_conduction_band_eV": 0.0, "hole_mass_mₑ": 4.0, "hole_masses_by_direction_mₑ": {"in the ab plane": 3.7, "along c": 4.9}, "hole_density_of_states_mass_mₑ": 11, "effective_density_of_valence_states_at_300_K_per_cm3": 8.7e+20, "valence_top_at": "M", "distance_to_the_next_valence_band_eV": 0.0}, "structure": {"cell": {"a": 5.986, "c": 7.722}, "sites": [["Rb", "1a", 0, 0, 0], ["Tb", "1b", 0, 0, 0.5], ["Mo", "2d", "1/3", "2/3", 0.244], ["O", "2d", "1/3", "2/3", 0.0212], ["O", "6i", 0.1707, 0.8293, 0.3187]], "relaxed_in": "r²SCAN", "starting_structure": "a calculated one from the Open Quantum Materials Database"}, "ground_state": {"method": "r²SCAN", "program": "our DFT code", "energy_above_hull_meV_per_atom": 25, "magnetic_order_without_4f_moments": "none"}, "notes_on_the_results": {"notes": ["Two bands meet at the conduction bottom, to within 5 meV.", "The remaining notes are on the crystal's structure and ground state.", "The crystal lies 25 meV per atom above another structure of this formula, one built by analogy with a form of RbPrMo₂O₈, in space group P4/nnc."], "on_the_method": {"known_error": "We have no test on bands as narrow as its holes', whose masses depend strongly on the functional, and whose real carriers often hop as small polarons."}}, "run_times": {"this_property": ["Our DFT code, r²SCAN single point with band energies, 2 runs (12 atoms, 36 k-points): 7 s (bands at 1 k-point) and 13 s (bands at 38 k-points) on 4 vCPUs (Intel Xeon).", "Our DFT code, r²SCAN single point with band energies, 4 runs (12 atoms, 36 k-points): from 10 s (bands at 229 k-points) to 27 s (bands at 320 k-points) on 16 vCPUs (Intel Xeon), summing to 67 s.", "BoltzTraP2, band interpolation and Boltzmann transport (12 atoms, 9 bands, 496 irreducible k-points): 7 s on 4 vCPUs (Intel Xeon).", "Together these used 20 vCPU-minutes."]}}